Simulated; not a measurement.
{"formula": "Ba3Ag2Ga4", "space_group": "C2/m", "property": "orbital make-up of the electronic states", "method": {"name": "r²SCAN, with Löwdin's projections of the states", "program": "our DFT code", "known_error": "In our tests on 61 crystals, our DFT code and VASP agreed within 0.05 eV on a centre and 1 point on a share nine times in ten, but another choice of orbitals often changes a share by 10 to 60% of itself, and typically moves a centre by 0.1 eV, or by 0.3 for an early metal's d and 0.7 for a metal's p."}, "notes": ["Our DFT code projects the states on free atoms' orbitals, made orthogonal by Löwdin's method, and our own script averages over energy, so counts and shares are approximate.", "A shell's centre is the mean energy of the middle 80% of its filled states, over all its element's atoms, and its marks are the means around their 10% and 90% points. Its count includes its share of the bonds, so a formally empty shell has one too.", "Energies are from the Fermi level, and states are counted down to −12 eV, or −17 for Ba 5p, Ga 4s and Ga 4p. A shell may have gaps between its marks, so its centre is a mean and needn't be a level. Weight in a distant band can pull a mark far out, and the centre too.", "Densities of states are of both spins, and are converged to about 5%, except beside narrow peaks and in dips. Those at the Fermi level are averaged over about 0.1 eV, so beside a steep edge they take in its tail.", "The rest of the states lies in shells that aren't named, such as most elements' outer s, or in no orbital, as between the atoms. Most metals' empty p shells aren't projected on, so their neighbours' counts and shares take in part of that weight.", "The empty d shell of Ba is projected on for the shares, and not for the counts.", "The d shell of Ba is wide enough to take in part of the neighbours' states, so its weight at the Fermi level can be too high.", "These states are calculated without spin–orbit coupling, which would split Ba 5p."], "structure": {"cell": {"a": 12.536, "b": 4.483, "c": 9.471, "beta": 97.89}, "sites": [["Ba", "2a", 0, 0, 0], ["Ba", "4i", 0.3245, 0, 0.3304], ["Ag", "4i", 0.3929, 0, 0.7262], ["Ga", "4i", 0.0496, 0, 0.3962], ["Ga", "4i", 0.277, 0, 0.9512]], "relaxed_in": "r²SCAN", "starting_structure": "a calculated one from the Alexandria database"}, "values": {"filled_shells": {"Ba 5p": {"electrons_per_atom": 6.0, "centre_eV": -13.87, "lower_mark_eV": -14.1, "upper_mark_eV": -13.6}, "Ag 4d": {"electrons_per_atom": 9.8, "centre_eV": -4.99, "lower_mark_eV": -5.5, "upper_mark_eV": -4.5}, "Ga 4s": {"electrons_per_atom": 1.4, "centre_eV": -6.09, "lower_mark_eV": -7.7, "upper_mark_eV": -2.4}, "Ga 4p": {"electrons_per_atom": 2.7, "centre_eV": -1.84, "lower_mark_eV": -6.6, "upper_mark_eV": -0.3}}, "states_at_the_fermi_level_per_eV_per_atom": 0.55, "mean_states_per_eV_per_atom_in_ranges_from_the_fermi_level": {"−1.5 to 0 eV": 0.6, "−0.3 to 0 eV": 0.48, "0 to 0.3 eV": 0.77, "0 to 1.5 eV": 0.62}, "shares_at_the_fermi_level_percent": {"Ga 4p": 53, "Ba 5d": 32, "Ga 4s": 3, "Ag 4d": 2, "the rest": 10}, "states_at_the_fermi_level_per_eV_per_atom_of_its_element": {"Ba 5d": 0.54, "Ag 4d": 0.058, "Ga 4s": 0.033, "Ga 4p": 0.66}}, "ground_state": {"method": "r²SCAN", "program": "our DFT code", "energy_above_hull_meV_per_atom": 60, "magnetic_order": "none"}, "notes_on_the_results": {"notes": ["Within 1.5 eV of the Fermi level the density of states, per eV and atom and averaged over about 0.1 eV, is highest (0.87) at +0.25 eV. It stays above half of that from −1.28 to +0.72 eV. Within 1.5 eV of the Fermi level it is lowest (0.36) at the lower end of that range."]}, "run_times": {"this_property": ["Our DFT code, r²SCAN single point with density of states, 2 runs (9 atoms, 324 k-points, 1,792-point k-mesh for the density of states): 58 to 62 s each on 16 vCPUs (AMD EPYC).", "Of these, the runs added for the analysis of the shells (methods run: r²SCAN) used 17 vCPU-minutes.", "Of these, the runs added for the analysis of the Fermi level (methods run: r²SCAN) used 15 vCPU-minutes.", "A calculation may also rest on runs that weren't added for it."]}}